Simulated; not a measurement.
{"formula": "GaZr4N2S", "space_group": "P-6m2", "property": "optical response and colour of a metal", "method": {"name": "r²SCAN", "program": "dft", "known_error": "In our tests on 21 metals, its reflectance near 633 nm missed the measured one by 4 percentage points in the median, but by 19 to 28 in copper, TiN and AuAl₂, and in an earlier test by 38 in VN."}, "notes": ["The spectrum is that of independent particles, without local fields or spin–orbit coupling. The free electrons' damping isn't calculated, but taken as 0.1 eV. The transitions between bands are smeared by 0.1 eV, and their lifetimes, which would smooth peaks and dips, are left out.", "A reflectance is a flat surface's at normal incidence, and the colour is that of its mirror reflection in daylight. They and ε are means over polarisations. The film is free-standing and has that mean ε, and the sunlight is AM1.5G. The sphere is far smaller than the wavelength, and a value for a range is a mean over photon energy.", "The lowest plasmon is taken as the first energy at which ε₁ rises through zero with an ε₂ under 2, or under 5 if that zero is sharp. The strongest peak of energy loss can lie far higher. Over 8 eV ε₁ often grazes zero, so the plasmon can be many eV wide, and another zero could have counted. Its energy hasn't been tested against measurement."], "structure": {"cell": {"a": 3.329, "c": 12.955}, "sites": [["Ga", "1a", 0, 0, 0], ["Zr", "2g", 0, 0, 0.3595], ["Zr", "2h", "1/3", "2/3", 0.17], ["N", "2i", "2/3", "1/3", 0.2622], ["S", "1d", "1/3", "2/3", 0.5]], "relaxed_in": "r²SCAN", "starting_structure": "a calculated one from the Open Quantum Materials Database"}, "values": {"unscreened_plasma_energy_of_free_electrons_eV": 4.09, "least_unscreened_plasma_energy_over_polarisations_eV": 2.3, "polarisation_of_plasmon_and_onset": "across c", "lowest_plasmon_eV": 16.22, "interband_onset_eV": null, "reflectance_percent": {"450 nm": 53, "550 nm": 54, "633 nm": 54, "650 nm": 54}, "permittivity_at_633_nm": {"ε1": -1.2, "ε2": 18}, "interband_ε2": {"0.5 eV": 69, "0.75 eV": 42, "1 eV": 35, "1.25 eV": 24, "1.5 eV": 22, "2 eV": 17, "3 eV": 12, "5 eV": 6.7}, "plasmonic_quality_−ε1/ε2_at_633_nm": 0.07, "colour_CIELAB": {"L*": 78, "a*": 0, "b*": 2, "C*": 2}, "sunlight_absorbed_by_an_opaque_piece_percent": 41, "daylight_through_a_10_nm_film_percent": 26, "width_of_hyperbolic_range_eV": 0.0, "absorption_of_a_small_sphere_in_water_um2_per_um3": {"400 to 700 nm": 17, "700 to 1350 nm": 5.6}, "mean_interband_ε2_from_800_to_2500_nm": 36}, "ground_state": {"method": "r²SCAN", "program": "dft", "energy_above_hull_meV_per_atom": 82, "magnetic_order": "none"}, "notes_on_the_results": {"notes": ["The free electrons' plasma energy is 4.09 eV (4.7 across c and 2.3 along c). The plasmon is given for light polarised across c, where the crystal conducts best. That polarisation's ε₁ first rises through zero at 4.22 eV, but with an ε₂ of 5.2 that is too damped to count as a plasmon. The lowest zero that is sharp, or has little loss, is the plasmon at 16.22 eV.", "Up to 8 eV, the mean ε₂ of the transitions between bands has a local peak of 7.8 at 5.9 eV. For light polarised across c, the ε₂ of the transitions between bands is already over 1 at 0.3 eV, the lowest energy that is looked at, so no onset is given. A clear window, in which it stays under 1 just above the plasmon, is looked for only where the plasmon lies under 5 eV.", "At 633 nm, by axis, ε is −4.1 + 18i across c and 4.6 + 17i along c. Depending on the polarisation, it reflects 57% across c and 47% along c, a contrast of 10 points.", "Between 0.5 and 5 eV, a small sphere of it in water absorbs with its most prominent peak at 4.01 eV, where its cross-section for each volume is 67 μm² per μm³ and ε is −1.5 + 5.5i for the polarisation that absorbs most. The sphere's plasmon needs ε₁ near −3.5 and a small ε₂.", "From 1.27 eV to 2.66 eV, ε₁ is negative for one polarisation and positive for another, and that is the widest of several such stretches. But to count as hyperbolic it has to be larger in size than ε₂ in both, and no such range is 0.05 eV wide. Within that stretch it comes nearest at 2.24 eV, where ε is −4.5 + 16i across c and 5.7 + 20i along c."]}, "run_times": {"this_property": ["r²SCAN single point with independent-particle optics (8 atoms, 676 k-points, 98 bands, k·p interpolation between the k-points): 51 s on 4 vCPUs (AMD EPYC)."]}}